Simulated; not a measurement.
{"formula": "BaCaMgSbP", "space_group": "Cmc2_1", "property": "point defect", "of": {"defect": "Sb vacancy"}, "method": {"name": "HSE06 supercell at one k-point, with the atoms held where r²SCAN+rVV10 left them after a search in PBEsol, and corrected for its size", "program": "VASP 6.6.1, with our DFT code for the band gap and the permittivities, and pydefect 0.10.1 for the correction", "known_error": "Seven anion vacancies' levels were 0.5 eV from measured ones on average."}, "notes": ["Charges from +3 to +1 were calculated, in a supercell of 50 atoms whose images lie 11.8 Å apart. There, at one mean-value k-point, away from Γ, VASP relaxed six defect structures with PBEsol, and then, with r²SCAN+rVV10, the best at each charge that the defect held. A relaxation stops, often at its first step in the second functional, once it is predicted to gain under 4 meV more in the first or 8 meV in the second, and that gain is counted. One that runs out of steps may have up to 50 meV left. The size correction (after Kumagai and Oba) uses a static permittivity of 13.8 to 16.6 by axis.", "A shallow level's depth isn't the hybrid's own, since the model takes its mass and permittivity from the study in r²SCAN.", "The remaining notes are on the crystal's structure and ground state.", "Without spin–orbit coupling, a narrow gap in r²SCAN+rVV10 of a compound of Sb, Te, Hg or Tl can be too wide as well as too narrow."], "caution": "Some of these results are doubtful; see the notes after them.", "structure": {"cell": {"a": 4.514, "b": 17.364, "c": 7.668}, "sites": [["Ba", "4a", 0, 0.2166, 0], ["Ca", "4a", 0, 0.0333, 0.3654], ["Mg", "4a", 0, 0.4073, 0.1951], ["Sb", "4a", 0, 0.4344, 0.5741], ["P", "4a", 0, 0.1574, 0.6087]], "relaxed_in": "r²SCAN+rVV10", "starting_structure": "a calculated one from the Open Quantum Materials Database"}, "values": {"host_band_gap_eV": 1.3, "stable_charges": [2, 1, 0], "further_charges_may_be_stable": true, "transition_levels": [{"charges": "+2/+1", "above_valence_band_eV": 0.44, "below_conduction_band_eV": 0.86}, {"charges": "+1/0", "above_valence_band_eV": 1.28, "below_conduction_band_eV": 0.02, "kind": "shallow donor"}]}, "ground_state": {"method": "r²SCAN+rVV10", "program": "our DFT code", "energy_above_hull_meV_per_atom": 21, "magnetic_order": "none"}, "notes_on_the_results": {"notes": ["VASP then ran HSE06 on three of the defect's structures and on the perfect cell, with the atoms held. Those are the states that were stable in r²SCAN or might become so, and the hybrid hasn't tested any other charge. The valence-band top is the perfect cell's highest level, moved by r²SCAN's step from its k-point to the true top, and the gap of 1.3 eV is HSE06's by our DFT code. These values leave out spin–orbit coupling, which narrows the ground state's gap by 0.08 eV.", "As the Fermi level rises through the gap, the defect's charge goes from +2 to +1, then 0. (+2/+1) lies 0.44 eV above the valence-band top and 0.86 eV below the conduction-band bottom. (+1/0) is shallow: no supercell had that charge, and a hydrogen-like model with a calculated band mass of 0.35 free-electron masses binds it by roughly 0.02 eV. No negative state was found to be stable in the gap.", "Counting from the valence-band top, the study from r²SCAN+rVV10's energies, in the same gap, has (+2/+1) at 0.44 eV; (+1/0) shallow, about 0.02 eV from the conduction-band bottom by a hydrogen-like model.", "At a charge of +2, with one unpaired electron, its 2 nearest Mg (at first 2.90 to 2.94 Å away) move about 0.15 Å outwards, its 4 nearest Ca (at first 3.22 to 3.26 Å away) move about 0.1 Å outwards, and its 2 nearest Ba (at first 3.51 Å away) move about 0.05 Å outwards. At a charge of +1, its 2 nearest Mg (at first 2.90 to 2.94 Å away) move about 0.05 Å inwards, its 4 nearest Ca (at first 3.22 to 3.26 Å away) move about 0.05 Å outwards, and its 2 nearest Ba (at first 3.51 Å away) move by under 0.05 Å on average.", "No run was made at a charge of 0, so a deeper state there isn't ruled out. No run was made at a negative charge, since the search stops where PBEsol shows no level of the defect's own for more electrons, so such a state isn't ruled out. No search was made for a distortion that traps its electron on the host's atoms, and one so light is taken to stay free."]}, "run_times": {"this_property": ["Our DFT code, r²SCAN single point, 2 runs (10 atoms): 9 s (36 k-points) and 18 s (160 k-points) on 4 vCPUs (AMD EPYC).", "Our DFT code, r²SCAN single point with band energies, 2 runs (10 atoms, 36 k-points): 15 s (bands at 17 k-points) and 26 s (bands at 62 k-points) on 4 vCPUs (AMD EPYC).", "Our DFT code, HSE06 single point with band energies (10 atoms, 48 k-points, bands at 1 k-point): 1.9 min on 16 vCPUs (Intel Xeon).", "Our DFT code, r²SCAN single point with band energies (10 atoms, 80 k-points, bands at 4 k-points): 23 s on 4 vCPUs (Intel Xeon).", "Our DFT code, r²SCAN DFPT Γ-point phonons, permittivity and Born charges with their ground state (10 atoms, 80 k-points, 270-point k-mesh for the density and further k-points of its own for the field's response): 2.5 min on 16 vCPUs (Intel Xeon).", "pydefect, finite-size charge corrections, 12 runs: 1 to 3 s each on 4 vCPUs, summing to 26 s.", "Its runs, timed or not, include those on the perfect crystal, and the semilocal search for the defect's structures."]}}